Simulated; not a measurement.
{"reaction": "[ReO₂F₃(H₂O)] + HF ⇌ [ReO₂F₃(HF)] + H₂O", "what": "Exchange of hydroxide, oxide or water for HF, to give Re(VII) with 4 × fluoride, at a net charge of 0", "ligand": {"name": "fluoride", "as_a_neutral_molecule": "HF", "SMILES_without_its_movable_protons,_and_with_its_donors_numbered": "[F-:1]"}, "about": "An equilibrium in water at 25 °C and infinite dilution, of the sort that decides what wet etches, cleans and polishes dissolve and keep in solution. A complex here has one central atom, and is given in its lowest form found, with whatever number of bound waters that has. Ions and ligands are crossed to fill series, so many of these species would really precipitate, polymerise or react further, or form too slowly to be seen, and none of that is considered.", "series": ["Exchange of hydroxide, oxide or water for HF, to give M(VII) with 4 × fluoride, at a net charge of 0", "Exchange of hydroxide, oxide or water for L, with a charge of 0, to give Re(VII) with 4 × L, at a net charge of 0", "Exchange of hydroxide, oxide or water for HF, to give Re(VII) with n × fluoride, at a net charge of 0", "Exchange of hydroxide, oxide or water for HF, to give Re(VII) with 4 × fluoride, at a net charge of q"], "method": {"solvent": "There are two models of the water, both inside a continuum. The fuller one gives each solute 12 explicit outer waters, beyond any that are bound to its centre. The other has no outer waters. The continuum has no hydrogen bonds, and hydrates small or highly charged ions too weakly, so without outer waters a reaction that neutralises charge is often too favourable by many powers of ten.", "structures": "The learned potential OrbMol-v2, with a cheap continuum and corrections from DFT, searched the number of bound waters, the donors, the protons' places, the shape and the conformation. The lowest forms were then relaxed in B3LYP-D4 by PySCF, in C-PCM water with SMD's radii, with def2-SVP on H to F, def2-TZVP on heavier atoms (less the main groups' f functions), and diffuse functions on N, chalcogens and halogens. They were ranked by their free energy in ωB97M-V, the main method, less 8 kJ/mol for each bound water, which is our estimate of its gain from outer waters. The lowest was given outer waters, as were any close second and any likely form with one or two more bound waters, which may last only among outer ones. The lowest of those was then taken, by that method and the potential's vibrations, or by DFT's own where those were in doubt. It's used in every method. The model with no outer waters uses the form from which that cluster was begun, which needn't be its own lowest. Except under its clusters, a species is described below as it is with no outer waters.", "outer_waters": "The learned potential searched about 250 arrangements of the outer waters on that form, and B3LYP-D4 relaxed the whole of the likeliest cluster in which the solute keeps its protons and ligands. Its vibrations are from one-sided differences of DFT's forces, less the potential's estimate of their anharmonic error. A solute X has the chemical potential of X(H₂O)₁₂, less that of (H₂O)₁₂ at a twelfth of the liquid's concentration. One minimum so stands for the liquid's many arrangements. Bound waters may come off as it relaxes, which leaves more than 12 outer ones, and those further ones are subtracted at water's own chemical potential. The solute's conformation isn't searched again among the waters, so it may keep an inner hydrogen bond that they would really open. A free ligand, or an ion with only water's ligands, usually has the mean of two or three independent searches. Any CCSD(T) value with outer waters is ωB97M-V's, plus what CCSD(T) changes in the reaction without them, in which each proton is for this counted as H₃O⁺ less H₂O. There is none if a species has another form among the waters.", "free_energies": "All methods share the terms for nuclear motion: a rigid rotor with B3LYP-D4's unscaled harmonic vibrations, from differences of its forces, with Grimme's free-rotor entropy for modes under about 100 cm⁻¹. Small imaginary wavenumbers, which waters' nearly free turns often give, count as real. The terms include the spin's multiplicity and the symmetry number, which for a complex and its clusters is that of its donors on the nearest ideal polyhedron, halved if it's chiral and its ligand isn't. A linear complex has the whole molecule's, if that is larger. Other forms, conformers and orbital degeneracy aren't counted. Solutes are at 1 mol/L, and water is the pure liquid.", "stand_ins": "So it searched again, with a closed-shell element standing in for the centre, for the outer waters of [ReO₂F₃(H₂O)], and for the outer waters of [ReO₂F₃(HF)]. DFT relaxed both results with the real element, and the second was taken if it was clearly lower or a new form.", "energies": "Final energies are single points by PySCF, in the def2-TZVPD basis with density fitting, in SMD's continuum of water at 25 °C, with SMD18's radii for Br and I and at least 2 Å for each metal. Elements past Kr have def2's scalar-relativistic core potentials, and there is no other relativity, no spin–orbit coupling and no counterpoise correction. The second continuum is C-PCM, with 1.2 times the van der Waals radii (1.32 Å for H, and at least 2.4 Å for metals) and no surface tensions. The values in a vacuum are on the same structures. There most ions with two or more negative charges don't bind their last electrons, which only the basis holds in. CCSD(T) is a composite estimate of its basis limit in a vacuum, with ωB97M-V's solvation energy added: Hartree–Fock in quadruple zeta, MP2's correlation extrapolated from triple and quadruple zeta (both by PySCF), and Psi4's DLPNO-CCSD(T) less its local MP2 in triple zeta, with its normal cut-offs, but for a tight one on pairs and looser ones on triples. The bases are jun-cc-pV(n+d)Z for H, B to F and Al to Cl, cc-pwCVnZ for the d block, and aug-cc-pwCVnZ less its highest diffuse shell for the heavier p block, with core potentials from Cu on. The d block's outer cores and the heavier p block's d shells are correlated, and other cores are frozen. On 14 small reactions of ours, the local approximation was 0.014 eV (0.6% of their mean size) from canonical CCSD(T) on average, and at most 0.04 eV (3%), and bound every complex a little too weakly. The local approximation can err more for a metal's oxo ions than for other species. On seven such reactions it was within 0.04 eV of canonical CCSD(T) for four, and off by 1.0, 2.2 and 2.3 powers of ten for the rest, the last being for HMnO₄'s pKa with no outer waters, which it puts at −2.0 against the canonical −4.3 (about 50% off). ", "water": "With outer waters, a water molecule's chemical potential is the step from (H₂O)₁₂ to (H₂O)₁₃, by the means of about 16 searches of each. Without them, it's that of one molecule in the continuum, at 55.34 mol/L.", "properties": "Charges, spins and Wiberg's bond orders are of ωB97M-V's orbitals in SMD, in intrinsic atomic orbitals that are built on the free atoms' Hartree–Fock orbitals. The frontier levels are that calculation's too, where the lowest empty one is often a diffuse state, and the dipole is about the centre of mass.", "tests": "Of 464 species that were searched again with twice the starts, 13 came out over 14 kJ/mol lower with outer waters, which is 2.5 powers of ten in a constant, and 13 as much higher. The largest fall was 25 kJ/mol. Of 925 searches of outer waters on ions that had several, 1 ended over 25 kJ/mol above their middle one, or the lower of two. Such a stray is left out, but wouldn't be noticed in a complex with a ligand, which nearly always has only one. In 189 reactions with no outer waters, ωB97M-V/def2-QZVPPD was 2.9 kJ/mol from the main method on average (4.2% of their free energies' mean size). In 189 reactions with no outer waters, ωB97M-V by Psi4 was 0.9 kJ/mol from the main method on average (1.3% of their free energies' mean size).", "runs": "The runs below include those on rival forms, whose warnings needn't apply to the forms that are used."}, "no_value_with_outer_waters": "No cluster of [ReO₂F₃(HF)] lasted in DFT: in 5 attempts, a hydroxide or hydronium ion split off.", "results": [{"model": "with no outer waters", "equation": "[ReO₂F₃(H₂O)] + HF ⇌ [ReO₂F₃(HF)] + H₂O", "known_error": "We found too few measured constants of this sort to check it. As a rough guide, this is the check of our binding constants. Against 553 binding constants that were measured, or follow from measured constants, ωB97M-V's values with no outer waters were 9.3 powers of ten off on average (185% of their mean size), with a mean error of +9.3.", "log₁₀ K of exchange": {"ωB97M-V": -7.8, "PBE0-D3(BJ)": -8.0, "r²SCAN-D4": -7.7, "LC-ωPBE-D3(BJ)": -8.3, "CCSD(T)": -8.5}, "agreement": "The 5 methods agree in sign, and span 0.8, or 10% of ωB97M-V's value. They share the structures and the model of the water, whose errors aren't in that spread.", "in_another_continuum": {"ωB97M-V in C-PCM": -8.7}}], "free_energy's_parts_kJ_per_mol": {"ωB97M-V energy in a vacuum": 37.5, "ωB97M-V SMD solvation": 7.0, "B3LYP-D4 nuclear motion, with spin and symmetry": -0.3, "total with no outer waters": 44.3}, "species": [{"species": "[ReO₂F₃(H₂O)]", "spin": "singlet", "coordination_number": 6, "shape": "distorted octahedral", "opposite_each_other": ["F and F", "F and O", "H₂O and O"], "bonds_to_the_centre": [{"donor": "F", "B3LYP-D4_lengths_Å": [1.882, 1.884, 1.936], "ωB97M-V_bond_orders": [0.62, 0.62, 0.5]}, {"donor": "O", "B3LYP-D4_lengths_Å": [1.685, 1.695], "ωB97M-V_bond_orders": [1.79, 1.74]}, {"donor": "H₂O", "B3LYP-D4_lengths_Å": [2.249], "ωB97M-V_bond_orders": [0.23]}], "ωB97M-V_charges_e": {"Re": 2.38, "F, on average": -0.53, "O, on average": -0.48, "H₂O": 0.17}, "most_positive_proton": {"on": "O", "ωB97M-V_charge_e": 0.45, "B3LYP-D4_bond_length_Å": 0.973}, "ωB97M-V_levels_eV": {"highest filled": -12.415, "lowest empty": -1.734}, "ωB97M-V_dipole_D": 5.8, "ωB97M-V_SMD_solvation_energy_kJ_per_mol": -63.1, "CCSD_T1_diagnostic": 0.0212, "B3LYP-D4_zero_point_energy_kJ_per_mol": 100.4, "symmetry_number": 1, "searched": {"relaxations by the learned potential": 176, "constitutions ranked by DFT": 4, "forms that DFT began to relax": 5}, "its_clusters_with_outer_waters": [{"hydrogen_bonds_given_to_the_outer_waters": 2, "hydrogen_bonds_taken_from_them": 1, "ωB97M-V_charge_on_them_e": 0.23, "B3LYP-D4_bonds_to_the_centre_Å": {"F": [1.889, 1.913, 1.95], "O": [1.696, 1.697], "H₂O": [2.094]}, "ωB97M-V_chemical_potential_less_that_with_no_outer_waters_kJ_per_mol": 7.7}]}, {"species": "HF", "spin": "singlet", "most_positive_proton": {"on": "F", "ωB97M-V_charge_e": 0.511, "B3LYP-D4_bond_length_Å": 0.936}, "ωB97M-V_most_negative_donor's_charge_e": -0.51, "ωB97M-V_levels_eV": {"highest filled": -14.327, "lowest empty": 2.126}, "ωB97M-V_dipole_D": 2.17, "ωB97M-V_SMD_solvation_energy_kJ_per_mol": -17.9, "CCSD_T1_diagnostic": 0.01, "B3LYP-D4_zero_point_energy_kJ_per_mol": 23.4, "symmetry_number": 1, "searched": {"relaxations by the learned potential": 88, "constitutions ranked by DFT": 1, "forms that DFT began to relax": 1}, "its_clusters_with_outer_waters": [{"hydrogen_bonds_given_to_the_outer_waters": 1, "hydrogen_bonds_taken_from_them": 2, "ωB97M-V_charge_on_them_e": 0.17, "ωB97M-V_chemical_potential_less_that_with_no_outer_waters_kJ_per_mol": -12.1}, {"hydrogen_bonds_given_to_the_outer_waters": 1, "hydrogen_bonds_taken_from_them": 1, "ωB97M-V_charge_on_them_e": 0.16, "ωB97M-V_chemical_potential_less_that_with_no_outer_waters_kJ_per_mol": -9.1}, {"hydrogen_bonds_given_to_the_outer_waters": 1, "hydrogen_bonds_taken_from_them": 2, "ωB97M-V_charge_on_them_e": 0.17, "ωB97M-V_chemical_potential_less_that_with_no_outer_waters_kJ_per_mol": -8.6}]}, {"species": "[ReO₂F₃(HF)]", "spin": "singlet", "coordination_number": 6, "shape": "distorted octahedral", "opposite_each_other": ["F and F", "HF and O"], "bonds_to_the_centre": [{"donor": "F", "B3LYP-D4_lengths_Å": [1.875, 1.875, 1.913], "ωB97M-V_bond_orders": [0.64, 0.64, 0.55]}, {"donor": "HF", "B3LYP-D4_lengths_Å": [2.532], "ωB97M-V_bond_orders": [0.09]}, {"donor": "O", "B3LYP-D4_lengths_Å": [1.673, 1.691], "ωB97M-V_bond_orders": [1.82, 1.75]}], "ωB97M-V_charges_e": {"Re": 2.4, "F, on average": -0.51, "HF": 0.06, "O, on average": -0.46}, "most_positive_proton": {"on": "F", "ωB97M-V_charge_e": 0.525, "B3LYP-D4_bond_length_Å": 0.944}, "ωB97M-V_levels_eV": {"highest filled": -12.788, "lowest empty": -1.882}, "ωB97M-V_dipole_D": 3.7, "ωB97M-V_SMD_solvation_energy_kJ_per_mol": -43.2, "CCSD_T1_diagnostic": 0.0212, "B3LYP-D4_zero_point_energy_kJ_per_mol": 63.9, "symmetry_number": 1, "searched": {"relaxations by the learned potential": 176, "constitutions ranked by DFT": 5, "forms that DFT began to relax": 10}, "B3LYP-D4_harmonic_wavenumbers_cm⁻¹": "97 109 150 157 167 248 253 267 295 356 377 491 567 631 648 999 1065 3808", "B3LYP-D4_atoms_Å": "Re 0.000 0.000 0.000; F 0.715 0.602 1.625; F 2.000 -1.536 0.227; F 0.053 -0.743 -1.720; F 1.567 0.874 -0.663; O -0.699 -1.375 0.692; O -1.263 1.083 -0.182; H 1.819 -2.375 0.621"}], "run_times": ["a search by a learned potential (OrbMol-v2, with a cheap continuum), with single points and forces by B3LYP-D4 in C-PCM water in PySCF, 2 runs (9 to 11 atoms): 91 to 130 s each on 8 vCPUs (Intel Xeon).", "relaxation of the likeliest forms by B3LYP-D4 in C-PCM water, in PySCF, 3 runs (2 to 9 atoms): 16 to 147 s each on 4 vCPUs (AMD EPYC).", "a search by a learned potential (OrbMol-v2, with a cheap continuum), with single points by B3LYP-D4 in C-PCM water in PySCF, 2 runs (2 to 3 atoms): 18 to 21 s each on 8 vCPUs (AMD EPYC).", "vibrations by B3LYP-D4 in C-PCM water, in PySCF, 4 runs (2 to 9 atoms): 5 to 254 s each on 4 vCPUs (AMD EPYC).", "def2-TZVPD single points in PySCF, in four functionals in SMD water, and in ωB97M-V also in C-PCM and a vacuum, 8 runs (2 to 9 atoms): 9 to 252 s each on 4 vCPUs (AMD EPYC, Intel Xeon).", "a search of outer waters by a learned potential (OrbMol-v2, with a cheap continuum), 5 runs (38 to 45 atoms): 374 to 847 s each on 32 vCPUs (AMD EPYC, Intel Xeon).", "relaxation with outer waters by B3LYP-D4 in C-PCM water, in PySCF, 7 runs (38 to 45 atoms): 313 to 940 s each on 16 vCPUs (AMD EPYC, Intel Xeon).", "a search of outer waters by a learned potential (OrbMol-v2, with a cheap continuum), with a closed-shell stand-in for the centre, 2 runs (44 to 45 atoms): 779 to 999 s each on 32 vCPUs (AMD EPYC).", "vibrations with outer waters by B3LYP-D4 in C-PCM water, in PySCF, 5 runs (38 to 45 atoms): 856 to 1,247 s each on 32 vCPUs (AMD EPYC, Intel Xeon).", "def2-TZVPD single points in PySCF, in three functionals in SMD water (45 atoms): 1,144 s on 16 vCPUs (AMD EPYC).", "def2-TZVPD single points in PySCF, in three functionals in SMD water, 3 runs (38 atoms): 551 to 857 s each on 8 vCPUs (AMD EPYC, Intel Xeon).", "relaxation of the likeliest forms by B3LYP-D4 in C-PCM water, in PySCF (11 atoms): 222 s on 8 vCPUs (Intel Xeon)."]}